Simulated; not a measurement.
{"formula": "La4Mo2O11", "space_group": "P4_2/n", "property": "Bader charges", "method": {"name": "r²SCAN+U (U = 2.7 eV on Mo), with Bader's analysis of the density", "program": "our DFT code", "known_error": "In our tests on over 100 crystals, our DFT code's and VASP's mean charges of an element differed by 0.01 e in the median, and by about 0.3 e at most, in perchlorates, where our DFT code's match a calculation with all the electrons."}, "notes": ["Sites are numbered by element in the order of the structure's list, and are given only where an element's atoms differ by 0.05 e or more.", "A Bader charge is not an oxidation state: in a salt it's usually smaller, and in an alloy it also counts how the atoms share the space.", "Our own script averages the atoms' charges, and gives any maximum of the density on a bond between two like atoms of a non-metal or metalloid to those atoms.", "The remaining notes are on the crystal's structure and ground state.", "In our tests on oxides, the gap in r²SCAN with a U missed measured ones by 0.5 eV on average, and was about as often too wide as too narrow.", "A U works against bonds between atoms of Mo or W, and favours moments in their place: in our tests with r²SCAN, it removed the pairs of MoO₂'s measured structure, and took the real La₂Mo₂O₇ from 9 to 67 meV per atom above the hull. This crystal has such bonds, so its energy above the hull is probably too high."], "structure": {"origin_choice": 2, "cell": {"a": 13.015, "c": 5.669}, "sites": [["La", "8g", 0.1124, 0.6979, 0.0777], ["La", "8g", 0.1175, 0.1817, 0.4968], ["Mo", "8g", 0.0239, 0.5901, 0.5767], ["O", "2a", 0.25, 0.25, 0.25], ["O", "2b", 0.25, 0.25, 0.75], ["O", "8g", 0.0006, 0.9146, 0.8113], ["O", "8g", 0.0299, 0.3073, 0.2039], ["O", "8g", 0.0433, 0.3397, 0.6768], ["O", "8g", 0.0474, 0.8748, 0.2829], ["O", "8g", 0.1481, 0.7018, 0.4988]], "relaxed_in": "r²SCAN+U (U = 2.7 eV on Mo)", "starting_structure": "a calculated one from the Open Quantum Materials Database"}, "values": {"mean_charges_e": {"La": 2.19, "Mo": 2.5, "O": -1.25}, "charges_of_unlike_sites_e": {"O1": -1.35, "O2": -1.36, "O3": -1.17, "O4": -1.26, "O5": -1.24, "O6": -1.19, "O7": -1.34}, "mean_basin_volumes_Å3": {"La": 18.1, "Mo": 9.2, "O": 13.5}}, "ground_state": {"method": "r²SCAN+U", "program": "our DFT code", "energy_above_hull_meV_per_atom": 10, "magnetic_order": "none"}, "run_times": {"this_property": ["Our DFT code, r²SCAN+U single point with Bader charges (68 atoms, 63 k-points): 72 s on 16 vCPUs (AMD EPYC)."]}}